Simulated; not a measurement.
{"material": "amorphous Ti₀.₈La₀.₂O₁.₉ on GaN", "family": "amorphous insulators on GaN and silicon carbide", "design": {"channel": "GaN", "host": "Ti", "guest": "La", "share": 0.2, "nitrogen": 0}, "what": "one periodic stack of amorphous Ti₀.₈La₀.₂O₁.₉ and GaN(0001), with two interfaces", "formula": "Ga120La8Ti32H18N120O85", "method": "Quenched from the melt with the learned potential PET-MAD, and partly relaxed in r²SCAN with the channel's inner planes held. The barriers use this stack's line-up, HSE06 edges for the channel, and dielectric-dependent PBE0 edges for the vibrating glass. The channel is two mirrored halves, whose backs are capped with hydrogen and face each other across a gap.", "check_against_measurements": {"summary": "Barriers for holes were compared with 18 photoemission values from three groups, mostly of simple oxides on GaN. A change of insulator within one group's values was 0.63 eV off, against 1.03 eV for predicting no change, but among the metal oxides alone it was hardly better than predicting no change. Barriers for electrons failed the same check (1.6 eV off, no better than no change), and oxynitrides, the interface's own dipole and the other properties are unchecked.", "properties": {"barrier for holes": {"bar": "missed, with an error in a change of 0.63 eV, where 0.5 was allowed and predicting no change gives 1.03", "least_change_taken_as_resolved": "0.65 eV"}}, "failed": {"barrier for electrons": "an error in a change of 1.63 eV, against a bar of 0.50 and 1.60 for predicting no change"}}, "known_limit": "Against 12 measured cases on GaN and SiC, ten of this method's conduction edges were within about 0.8 eV, as often high as low. MgO's was about 3 eV too low, and that of an oxide of Al and Ti 1.5 eV too high. So a change in the barrier for electrons between insulators was no better than predicting none.", "caveats": ["By our own rule, a cell is partly crystallised if its cations' strongest Bragg peak is over half a perfect crystal's. Glassy ones have 0.15 to 0.4 of it, and some lie between.", "The hybrid's gaps of these glasses can miss those of real films by about 2 eV either way. Silica's is 9.9 eV against a measured 8.9 (Afanas'ev and Stesmans, 2000), and MgO's barriers on GaN are 2.3 eV for holes and 0.1 for electrons, against a measured 1.2 and 2.8 (Supardan and colleagues, 2019)."], "against_photoemission": "This very pair wasn't compared. In the check's TiO₂ on GaN, the insulator's conduction edge over the channel's valence edge is 0.53 eV above one group's measured value, and the barrier for holes is 0.34 eV above one group's measured value. This design may miss by another amount.", "quench_ps": 13.8, "partly_crystallised": false, "strongest_bragg_peak_of_the_cations": 0.21, "barriers_ev": {"electrons": 1.173, "holes": 0.499}, "r2scan_gap_at_one_k_point_ev": 2.287, "largest_force_left_ev_angstrom": 0.274, "structure_from_learned_potential": {"lattice_angstrom": [[9.567, 5.524, 0.0], [-9.567, 5.524, 0.0], [0.0, 0.0, 46.688]], "sites_fractional": [["Ga", 0.9974, 0.4996, 0.6001], ["Ga", 0.1618, 0.8333, 0.5999], ["Ga", 0.9941, 0.9979, 0.6008], ["Ga", 0.1638, 0.3361, 0.6006], ["Ga", 0.3312, 0.6679, 0.6003], ["Ga", 0.3275, 0.1641, 0.6005], ["Ga", 0.4999, 0.5006, 0.6005], ["Ga", 0.6645, 0.8355, 0.6013], ["Ga", 0.4945, 0.9996, 0.5986], ["Ga", 0.6527, 0.3244, 0.6024], ["Ga", 0.8292, 0.669, 0.6004], ["Ga", 0.8275, 0.1712, 0.601], ["N", 0.1648, 0.6668, 0.5867], ["N", 0.3273, 0.9983, 0.5861], ["N", 0.1614, 0.1672, 0.588], ["N", 0.3336, 0.502, 0.5874], ["N", 0.4979, 0.8328, 0.5872], ["N", 0.4927, 0.3308, 0.5869], ["N", 0.6646, 0.6703, 0.5869], ["N", 0.8294, 0.0037, 0.588], ["N", 0.6601, 0.1657, 0.5862], ["N", 0.8251, 0.4957, 0.5891], ["N", 0.9954, 0.8332, 0.586], ["N", 0.9967, 0.334, 0.5867], ["Ga", 0.1667, 0.6668, 0.5451], ["Ga", 0.3324, 0.9998, 0.5448], ["Ga", 0.1661, 0.1667, 0.5457], ["Ga", 0.3337, 0.5003, 0.5454], ["Ga", 0.5001, 0.833, 0.5452], ["Ga", 0.4994, 0.3328, 0.5454], ["Ga", 0.6666, 0.6674, 0.5453], ["Ga", 0.8328, 0.0006, 0.5458], ["Ga", 0.6662, 0.1671, 0.545], ["Ga", 0.8317, 0.499, 0.5461], ["Ga", 0.9994, 0.8334, 0.5449], ["Ga", 0.9996, 0.3333, 0.5452], ["N", 0.0, 0.5, 0.5316], ["N", 0.1667, 0.8333, 0.5316], ["N", 0.0, 0.0, 0.5316], ["N", 0.1667, 0.3333, 0.5316], ["N", 0.3333, 0.6667, 0.5316], ["N", 0.3333, 0.1667, 0.5316], ["N", 0.5, 0.5, 0.5316], ["N", 0.6667, 0.8333, 0.5316], ["N", 0.5, 0.0, 0.5316], ["N", 0.6667, 0.3333, 0.5316], ["N", 0.8333, 0.6667, 0.5316], ["N", 0.8333, 0.1667, 0.5316], ["Ga", 0.0, 0.5, 0.4897], ["Ga", 0.1667, 0.8333, 0.4897], ["Ga", 0.0, 0.0, 0.4897], ["Ga", 0.1667, 0.3333, 0.4897], ["Ga", 0.3333, 0.6667, 0.4897], ["Ga", 0.3333, 0.1667, 0.4897], ["Ga", 0.5, 0.5, 0.4897], ["Ga", 0.6667, 0.8333, 0.4897], ["Ga", 0.5, 0.0, 0.4897], ["Ga", 0.6667, 0.3333, 0.4897], ["Ga", 0.8333, 0.6667, 0.4897], ["Ga", 0.8333, 0.1667, 0.4897], ["N", 0.1667, 0.6667, 0.476], ["N", 0.3333, 1.0, 0.476], ["N", 0.1667, 0.1667, 0.476], ["N", 0.3333, 0.5, 0.476], ["N", 0.5, 0.8333, 0.476], ["N", 0.5, 0.3333, 0.476], ["N", 0.6667, 0.6667, 0.476], ["N", 0.8333, 1.0, 0.476], ["N", 0.6667, 0.1667, 0.476], ["N", 0.8333, 0.5, 0.476], ["N", 0.0, 0.8333, 0.476], ["N", 1.0, 0.3333, 0.476], ["Ga", 0.1667, 0.6667, 0.4341], ["Ga", 0.3333, 1.0, 0.4341], ["Ga", 0.1667, 0.1667, 0.4341], ["Ga", 0.3333, 0.5, 0.4341], ["Ga", 0.5, 0.8333, 0.4341], ["Ga", 0.5, 0.3333, 0.4341], ["Ga", 0.6667, 0.6667, 0.4341], ["Ga", 0.8333, 1.0, 0.4341], ["Ga", 0.6667, 0.1667, 0.4341], ["Ga", 0.8333, 0.5, 0.4341], ["Ga", 0.0, 0.8333, 0.4341], ["Ga", 1.0, 0.3333, 0.4341], ["N", 0.0, 0.5, 0.4204], ["N", 0.1667, 0.8333, 0.4204], ["N", 0.0, 0.0, 0.4204], ["N", 0.1667, 0.3333, 0.4204], ["N", 0.3333, 0.6667, 0.4204], ["N", 0.3333, 0.1667, 0.4204], ["N", 0.5, 0.5, 0.4204], ["N", 0.6667, 0.8333, 0.4204], ["N", 0.5, 0.0, 0.4204], ["N", 0.6667, 0.3333, 0.4204], ["N", 0.8333, 0.6667, 0.4204], ["N", 0.8333, 0.1667, 0.4204], ["Ga", 0.0, 0.5, 0.3784], ["Ga", 0.1667, 0.8333, 0.3784], ["Ga", 0.0, 0.0, 0.3784], ["Ga", 0.1667, 0.3333, 0.3784], ["Ga", 0.3333, 0.6667, 0.3784], ["Ga", 0.3333, 0.1667, 0.3784], ["Ga", 0.5, 0.5, 0.3784], ["Ga", 0.6667, 0.8333, 0.3784], ["Ga", 0.5, 0.0, 0.3784], ["Ga", 0.6667, 0.3333, 0.3784], ["Ga", 0.8333, 0.6667, 0.3784], ["Ga", 0.8333, 0.1667, 0.3784], ["N", 0.1667, 0.6667, 0.3647], ["N", 0.3333, 1.0, 0.3647], ["N", 0.1667, 0.1667, 0.3647], ["N", 0.3333, 0.5, 0.3647], ["N", 0.5, 0.8333, 0.3647], ["N", 0.5, 0.3333, 0.3647], ["N", 0.6667, 0.6667, 0.3647], ["N", 0.8333, 1.0, 0.3647], ["N", 0.6667, 0.1667, 0.3647], ["N", 0.8333, 0.5, 0.3647], ["N", 0.0, 0.8333, 0.3647], ["N", 1.0, 0.3333, 0.3647], ["H", 0.3333, 1.0, 0.3429], ["H", 0.1667, 0.1667, 0.3429], ["H", 0.3333, 0.5, 0.3429], ["H", 0.5, 0.8333, 0.3429], ["H", 0.6667, 0.6667, 0.3429], ["H", 0.6667, 0.1667, 0.3429], ["H", 0.8333, 0.5, 0.3429], ["H", 0.0, 0.8333, 0.3429], ["H", 1.0, 0.3333, 0.3429], ["Ga", 0.0078, 0.5073, 0.9977], ["Ga", 0.175, 0.839, 0.0], ["Ga", 0.0118, 0.0045, 0.9992], ["Ga", 0.1747, 0.3416, 0.9987], ["Ga", 0.3407, 0.6718, 0.0015], ["Ga", 0.3413, 0.1706, 0.9984], ["Ga", 0.5088, 0.5044, 0.0012], ["Ga", 0.6727, 0.835, 0.9998], ["Ga", 0.5046, 0.004, 0.0015], ["Ga", 0.6707, 0.3363, 0.0001], ["Ga", 0.8452, 0.6721, 0.0019], ["Ga", 0.8385, 0.1703, 0.0071], ["N", 0.1716, 0.6702, 0.014], ["N", 0.3386, 0.0051, 0.0145], ["N", 0.1752, 0.1757, 0.0127], ["N", 0.3413, 0.5048, 0.0139], ["N", 0.5088, 0.8382, 0.014], ["N", 0.5043, 0.3351, 0.0139], ["N", 0.6769, 0.6719, 0.0149], ["N", 0.8421, 0.0037, 0.0128], ["N", 0.6717, 0.1695, 0.0148], ["N", 0.8396, 0.501, 0.0131], ["N", 0.0089, 0.8389, 0.0145], ["N", 0.0051, 0.3394, 0.013], ["Ga", 0.167, 0.6674, 0.0555], ["Ga", 0.3332, 0.0007, 0.0557], ["Ga", 0.1686, 0.1684, 0.0548], ["Ga", 0.3345, 0.5005, 0.0556], ["Ga", 0.5012, 0.8338, 0.0558], ["Ga", 0.4998, 0.3329, 0.0555], ["Ga", 0.6679, 0.6671, 0.056], ["Ga", 0.8345, 0.9984, 0.056], ["Ga", 0.6657, 0.1669, 0.0567], ["Ga", 0.8344, 0.4999, 0.0553], ["Ga", 0.0016, 0.8342, 0.0559], ["Ga", 0.0029, 0.3365, 0.0559], ["N", 0.0, 0.5, 0.0693], ["N", 0.1667, 0.8333, 0.0693], ["N", 0.0, 0.0, 0.0693], ["N", 0.1667, 0.3333, 0.0693], ["N", 0.3333, 0.6667, 0.0693], ["N", 0.3333, 0.1667, 0.0693], ["N", 0.5, 0.5, 0.0693], ["N", 0.6667, 0.8333, 0.0693], ["N", 0.5, 0.0, 0.0693], ["N", 0.6667, 0.3333, 0.0693], ["N", 0.8333, 0.6667, 0.0693], ["N", 0.8333, 0.1667, 0.0693], ["Ga", 0.0, 0.5, 0.1113], ["Ga", 0.1667, 0.8333, 0.1113], ["Ga", 0.0, 0.0, 0.1113], ["Ga", 0.1667, 0.3333, 0.1113], ["Ga", 0.3333, 0.6667, 0.1113], ["Ga", 0.3333, 0.1667, 0.1113], ["Ga", 0.5, 0.5, 0.1113], ["Ga", 0.6667, 0.8333, 0.1113], ["Ga", 0.5, 0.0, 0.1113], ["Ga", 0.6667, 0.3333, 0.1113], ["Ga", 0.8333, 0.6667, 0.1113], ["Ga", 0.8333, 0.1667, 0.1113], ["N", 0.1667, 0.6667, 0.125], ["N", 0.3333, 1.0, 0.125], ["N", 0.1667, 0.1667, 0.125], ["N", 0.3333, 0.5, 0.125], ["N", 0.5, 0.8333, 0.125], ["N", 0.5, 0.3333, 0.125], ["N", 0.6667, 0.6667, 0.125], ["N", 0.8333, 1.0, 0.125], ["N", 0.6667, 0.1667, 0.125], ["N", 0.8333, 0.5, 0.125], ["N", 0.0, 0.8333, 0.125], ["N", 1.0, 0.3333, 0.125], ["Ga", 0.1667, 0.6667, 0.1669], ["Ga", 0.3333, 1.0, 0.1669], ["Ga", 0.1667, 0.1667, 0.1669], ["Ga", 0.3333, 0.5, 0.1669], ["Ga", 0.5, 0.8333, 0.1669], ["Ga", 0.5, 0.3333, 0.1669], ["Ga", 0.6667, 0.6667, 0.1669], ["Ga", 0.8333, 1.0, 0.1669], ["Ga", 0.6667, 0.1667, 0.1669], ["Ga", 0.8333, 0.5, 0.1669], ["Ga", 0.0, 0.8333, 0.1669], ["Ga", 1.0, 0.3333, 0.1669], ["N", 0.0, 0.5, 0.1806], ["N", 0.1667, 0.8333, 0.1806], ["N", 0.0, 0.0, 0.1806], ["N", 0.1667, 0.3333, 0.1806], ["N", 0.3333, 0.6667, 0.1806], ["N", 0.3333, 0.1667, 0.1806], ["N", 0.5, 0.5, 0.1806], ["N", 0.6667, 0.8333, 0.1806], ["N", 0.5, 0.0, 0.1806], ["N", 0.6667, 0.3333, 0.1806], ["N", 0.8333, 0.6667, 0.1806], ["N", 0.8333, 0.1667, 0.1806], ["Ga", 0.0, 0.5, 0.2225], ["Ga", 0.1667, 0.8333, 0.2225], ["Ga", 0.0, 0.0, 0.2225], ["Ga", 0.1667, 0.3333, 0.2225], ["Ga", 0.3333, 0.6667, 0.2225], ["Ga", 0.3333, 0.1667, 0.2225], ["Ga", 0.5, 0.5, 0.2225], ["Ga", 0.6667, 0.8333, 0.2225], ["Ga", 0.5, 0.0, 0.2225], ["Ga", 0.6667, 0.3333, 0.2225], ["Ga", 0.8333, 0.6667, 0.2225], ["Ga", 0.8333, 0.1667, 0.2225], ["N", 0.1667, 0.6667, 0.2362], ["N", 0.3333, 1.0, 0.2362], ["N", 0.1667, 0.1667, 0.2362], ["N", 0.3333, 0.5, 0.2362], ["N", 0.5, 0.8333, 0.2362], ["N", 0.5, 0.3333, 0.2362], ["N", 0.6667, 0.6667, 0.2362], ["N", 0.8333, 1.0, 0.2362], ["N", 0.6667, 0.1667, 0.2362], ["N", 0.8333, 0.5, 0.2362], ["N", 0.0, 0.8333, 0.2362], ["N", 1.0, 0.3333, 0.2362], ["H", 0.3333, 1.0, 0.2581], ["H", 0.1667, 0.1667, 0.2581], ["H", 0.3333, 0.5, 0.2581], ["H", 0.5, 0.8333, 0.2581], ["H", 0.6667, 0.6667, 0.2581], ["H", 0.6667, 0.1667, 0.2581], ["H", 0.8333, 0.5, 0.2581], ["H", 0.0, 0.8333, 0.2581], ["H", 1.0, 0.3333, 0.2581], ["O", 0.132, 0.8185, 0.6388], ["O", 0.0011, 0.8444, 0.6829], ["O", 0.0882, 0.6262, 0.8634], ["O", 0.1283, 0.2143, 0.7994], ["O", 0.7432, 0.7273, 0.7564], ["Ti", 0.3087, 0.3729, 0.7893], ["O", 0.6684, 0.9531, 0.8743], ["Ti", 0.5844, 0.4988, 0.8235], ["O", 0.2962, 0.0395, 0.6878], ["O", 0.3419, 0.6891, 0.9619], ["O", 0.4677, 0.9454, 0.6891], ["O", 0.9896, 0.1938, 0.7339], ["Ti", 0.1903, 0.0194, 0.9385], ["Ti", 0.2158, 0.5413, 0.9394], ["O", 0.1375, 0.8776, 0.8562], ["O", 0.83, 0.9717, 0.6891], ["O", 0.6933, 0.1588, 0.7854], ["Ti", 0.3067, 0.7608, 0.7609], ["O", 0.8352, 0.9833, 0.777], ["O", 0.8112, 0.2117, 0.6383], ["O", 0.552, 0.5249, 0.9631], ["O", 0.1896, 0.6924, 0.9179], ["Ti", 0.6411, 0.5054, 0.6672], ["O", 0.4625, 0.9221, 0.7527], ["O", 0.7175, 0.6729, 0.8295], ["O", 0.7633, 0.4671, 0.8607], ["O", 0.8934, 0.8807, 0.8709], ["O", 0.6003, 0.1375, 0.8542], ["O", 0.175, 0.3921, 0.9614], ["O", 0.9974, 0.9267, 0.8086], ["Ti", 0.5454, 0.0513, 0.7222], ["Ti", 0.8346, 0.1303, 0.7614], ["Ti", 0.3925, 0.6526, 0.8145], ["O", 0.927, 0.4268, 0.821], ["La", 0.0596, 0.4678, 0.7309], ["O", 0.598, 0.4584, 0.7461], ["O", 0.4925, 0.7303, 0.6907], ["La", 0.9435, 0.672, 0.8326], ["O", 0.1901, 0.8505, 0.9604], ["O", 0.1501, 0.1189, 0.8535], ["Ti", 0.0024, 0.6648, 0.9343], ["O", 0.4833, 0.1653, 0.738], ["Ti", 0.7758, 0.302, 0.6663], ["O", 0.3697, 0.0045, 0.9153], ["Ti", 0.9948, 0.6711, 0.6588], ["O", 0.3804, 0.3198, 0.8191], ["Ti", 0.0683, 0.9634, 0.8804], ["O", 0.3362, 0.6762, 0.6416], ["O", 0.7004, 0.6755, 0.686], ["Ti", 0.0438, 0.7771, 0.7184], ["Ti", 0.1721, 0.0833, 0.8163], ["O", 0.8065, 0.4842, 0.6712], ["Ti", 0.7802, 0.5684, 0.7597], ["O", 0.0891, 0.3552, 0.855], ["Ti", 0.1522, 0.0295, 0.6658], ["O", 0.6579, 0.3001, 0.962], ["O", 0.6754, 0.6461, 0.909], ["Ti", 0.4941, 0.8246, 0.662], ["O", 0.2995, 0.7532, 0.8002], ["O", 0.532, 0.4787, 0.8646], ["O", 0.0584, 0.0113, 0.9615], ["O", 0.0771, 0.8437, 0.911], ["La", 0.5324, 0.631, 0.7294], ["O", 0.1155, 0.1524, 0.684], ["O", 0.9536, 0.3096, 0.7768], ["O", 0.0849, 0.6622, 0.6902], ["Ti", 0.918, 0.863, 0.7705], ["Ti", 0.1776, 0.5124, 0.6592], ["O", 0.5507, 0.3306, 0.91], ["La", 0.7908, 0.9347, 0.8316], ["O", 0.0331, 0.5385, 0.9583], ["O", 0.3097, 0.1259, 0.6396], ["O", 0.3261, 0.619, 0.7493], ["O", 0.5013, 0.394, 0.6942], ["O", 0.6051, 0.283, 0.6414], ["Ti", 0.9588, 0.1554, 0.6968], ["O", 0.3817, 0.8651, 0.8645], ["O", 0.8638, 0.5509, 0.9125], ["Ti", 0.6698, 0.485, 0.8912], ["O", 0.1458, 0.7239, 0.7435], ["Ti", 0.4553, 0.1007, 0.6634], ["O", 0.6961, 0.8207, 0.9612], ["O", 0.025, 0.528, 0.6401], ["O", 0.331, 0.3381, 0.7509], ["O", 0.6551, 0.1587, 0.9108], ["Ti", 0.3686, 0.8663, 0.9393], ["La", 0.8389, 0.3062, 0.8676], ["Ti", 0.548, 0.0109, 0.8846], ["O", 0.354, 0.1562, 0.9586], ["O", 0.4838, 0.8472, 0.9153], ["O", 0.6175, 0.1961, 0.6887], ["O", 0.661, 0.8415, 0.6421], ["La", 0.4743, 0.0012, 0.8137], ["O", 0.4761, 0.9826, 0.6381], ["La", 0.2778, 0.3424, 0.8748], ["O", 0.5003, 0.0073, 0.9624], ["Ti", 0.6983, 0.6708, 0.9478], ["O", 0.8668, 0.6819, 0.9615], ["O", 0.5362, 0.5048, 0.6387], ["Ti", 0.8193, 0.8384, 0.6648], ["Ti", 0.8012, 0.3467, 0.7906], ["O", 0.9799, 0.976, 0.6401], ["O", 0.5508, 0.8238, 0.8189], ["O", 0.4847, 0.5565, 0.7965], ["Ti", 0.0405, 0.3219, 0.8178], ["O", 0.2984, 0.0453, 0.8037], ["O", 0.0418, 0.9166, 0.7423], ["Ti", 0.2021, 0.781, 0.8799], ["O", 0.8321, 0.684, 0.6403], ["O", 0.8398, 0.4343, 0.7559], ["La", 0.5242, 0.7097, 0.8847], ["O", 0.3659, 0.5845, 0.8491], ["O", 0.8791, 0.6365, 0.7249], ["Ti", 0.4552, 0.3066, 0.7295], ["O", 0.306, 0.517, 0.9096], ["O", 0.2071, 0.4855, 0.6945], ["O", 0.6975, 0.4477, 0.8001], ["O", 0.7207, 0.0897, 0.7297], ["O", 0.2211, 0.4723, 0.8002], ["O", 0.1683, 0.373, 0.6391], ["O", 0.8737, 0.1698, 0.8296], ["Ti", 0.5401, 0.1899, 0.9354], ["O", 0.9251, 0.6986, 0.7828], ["O", 0.9223, 0.3049, 0.6895], ["O", 0.1698, 0.1141, 0.9079]]}, "structure_after_r2scan": {"lattice_angstrom": [[9.567, 5.524, 0.0], [-9.567, 5.524, 0.0], [0.0, 0.0, 46.688]], "sites_fractional": [["Ga", 0.9985, 0.4981, 0.6003], ["Ga", 0.1624, 0.8318, 0.6003], ["Ga", 0.9938, 0.9951, 0.6013], ["Ga", 0.1642, 0.3341, 0.6006], ["Ga", 0.332, 0.6668, 0.6004], ["Ga", 0.327, 0.1615, 0.6006], ["Ga", 0.5, 0.4988, 0.6005], ["Ga", 0.6648, 0.8334, 0.6014], ["Ga", 0.4955, 0.9984, 0.5987], ["Ga", 0.6526, 0.3229, 0.6029], ["Ga", 0.8301, 0.6668, 0.6002], ["Ga", 0.8277, 0.1699, 0.601], ["N", 0.1655, 0.6659, 0.5868], ["N", 0.328, 0.9963, 0.5862], ["N", 0.1609, 0.1648, 0.5881], ["N", 0.3337, 0.5008, 0.5873], ["N", 0.4985, 0.8315, 0.5871], ["N", 0.4926, 0.3286, 0.5869], ["N", 0.6652, 0.6684, 0.5868], ["N", 0.8298, 0.0022, 0.5882], ["N", 0.6605, 0.1651, 0.5863], ["N", 0.8258, 0.4935, 0.5891], ["N", 0.9964, 0.8316, 0.5861], ["N", 0.9973, 0.3327, 0.5867], ["Ga", 0.1668, 0.667, 0.5453], ["Ga", 0.3324, 0.9995, 0.5449], ["Ga", 0.1659, 0.1663, 0.5458], ["Ga", 0.3338, 0.5002, 0.5455], ["Ga", 0.5001, 0.8329, 0.5453], ["Ga", 0.4994, 0.3324, 0.5455], ["Ga", 0.6667, 0.6673, 0.5453], ["Ga", 0.833, 0.0006, 0.5459], ["Ga", 0.6662, 0.1671, 0.5452], ["Ga", 0.8317, 0.4986, 0.5462], ["Ga", 0.9997, 0.8333, 0.5451], ["Ga", 0.9996, 0.3332, 0.5453], ["N", 0.0, 0.5, 0.5316], ["N", 0.1667, 0.8333, 0.5316], ["N", 0.0, 0.0, 0.5316], ["N", 0.1667, 0.3333, 0.5316], ["N", 0.3333, 0.6667, 0.5316], ["N", 0.3333, 0.1667, 0.5316], ["N", 0.5, 0.5, 0.5316], ["N", 0.6667, 0.8333, 0.5316], ["N", 0.5, 0.0, 0.5316], ["N", 0.6667, 0.3333, 0.5316], ["N", 0.8333, 0.6667, 0.5316], ["N", 0.8333, 0.1667, 0.5316], ["Ga", 0.0, 0.5, 0.4897], ["Ga", 0.1667, 0.8333, 0.4897], ["Ga", 0.0, 0.0, 0.4897], ["Ga", 0.1667, 0.3333, 0.4897], ["Ga", 0.3333, 0.6667, 0.4897], ["Ga", 0.3333, 0.1667, 0.4897], ["Ga", 0.5, 0.5, 0.4897], ["Ga", 0.6667, 0.8333, 0.4897], ["Ga", 0.5, 0.0, 0.4897], ["Ga", 0.6667, 0.3333, 0.4897], ["Ga", 0.8333, 0.6667, 0.4897], ["Ga", 0.8333, 0.1667, 0.4897], ["N", 0.1667, 0.6667, 0.476], ["N", 0.3333, 1.0, 0.476], ["N", 0.1667, 0.1667, 0.476], ["N", 0.3333, 0.5, 0.476], ["N", 0.5, 0.8333, 0.476], ["N", 0.5, 0.3333, 0.476], ["N", 0.6667, 0.6667, 0.476], ["N", 0.8333, 1.0, 0.476], ["N", 0.6667, 0.1667, 0.476], ["N", 0.8333, 0.5, 0.476], ["N", 0.0, 0.8333, 0.476], ["N", 1.0, 0.3333, 0.476], ["Ga", 0.1667, 0.6667, 0.4341], ["Ga", 0.3333, 1.0, 0.4341], ["Ga", 0.1667, 0.1667, 0.4341], ["Ga", 0.3333, 0.5, 0.4341], ["Ga", 0.5, 0.8333, 0.4341], ["Ga", 0.5, 0.3333, 0.4341], ["Ga", 0.6667, 0.6667, 0.4341], ["Ga", 0.8333, 1.0, 0.4341], ["Ga", 0.6667, 0.1667, 0.4341], ["Ga", 0.8333, 0.5, 0.4341], ["Ga", 0.0, 0.8333, 0.4341], ["Ga", 1.0, 0.3333, 0.4341], ["N", 0.0, 0.5, 0.4204], ["N", 0.1667, 0.8333, 0.4204], ["N", 0.0, 0.0, 0.4204], ["N", 0.1667, 0.3333, 0.4204], ["N", 0.3333, 0.6667, 0.4204], ["N", 0.3333, 0.1667, 0.4204], ["N", 0.5, 0.5, 0.4204], ["N", 0.6667, 0.8333, 0.4204], ["N", 0.5, 0.0, 0.4204], ["N", 0.6667, 0.3333, 0.4204], ["N", 0.8333, 0.6667, 0.4204], ["N", 0.8333, 0.1667, 0.4204], ["Ga", 0.0, 0.5, 0.3784], ["Ga", 0.1667, 0.8333, 0.3784], ["Ga", 0.0, 0.0, 0.3784], ["Ga", 0.1667, 0.3333, 0.3784], ["Ga", 0.3333, 0.6667, 0.3784], ["Ga", 0.3333, 0.1667, 0.3784], ["Ga", 0.5, 0.5, 0.3784], ["Ga", 0.6667, 0.8333, 0.3784], ["Ga", 0.5, 0.0, 0.3784], ["Ga", 0.6667, 0.3333, 0.3784], ["Ga", 0.8333, 0.6667, 0.3784], ["Ga", 0.8333, 0.1667, 0.3784], ["N", 0.1667, 0.6667, 0.3647], ["N", 0.3333, 1.0, 0.3647], ["N", 0.1667, 0.1667, 0.3647], ["N", 0.3333, 0.5, 0.3647], ["N", 0.5, 0.8333, 0.3647], ["N", 0.5, 0.3333, 0.3647], ["N", 0.6667, 0.6667, 0.3647], ["N", 0.8333, 1.0, 0.3647], ["N", 0.6667, 0.1667, 0.3647], ["N", 0.8333, 0.5, 0.3647], ["N", 0.0, 0.8333, 0.3647], ["N", 1.0, 0.3333, 0.3647], ["H", 0.3333, 1.0, 0.3429], ["H", 0.1667, 0.1667, 0.3429], ["H", 0.3333, 0.5, 0.3429], ["H", 0.5, 0.8333, 0.3429], ["H", 0.6667, 0.6667, 0.3429], ["H", 0.6667, 0.1667, 0.3429], ["H", 0.8333, 0.5, 0.3429], ["H", 0.0, 0.8333, 0.3429], ["H", 1.0, 0.3333, 0.3429], ["Ga", 0.0044, 0.5058, 0.9974], ["Ga", 0.1724, 0.8376, 0.0003], ["Ga", 0.0086, 0.0042, 0.0004], ["Ga", 0.1719, 0.3401, 0.9987], ["Ga", 0.3372, 0.6703, 0.0006], ["Ga", 0.3386, 0.1693, 0.9986], ["Ga", 0.5065, 0.5027, 0.0007], ["Ga", 0.6698, 0.8324, 0.9989], ["Ga", 0.5014, 0.0018, 0.0006], ["Ga", 0.6682, 0.3345, 0.9994], ["Ga", 0.8409, 0.6707, 0.0019], ["Ga", 0.8361, 0.1692, 0.0066], ["N", 0.1691, 0.6685, 0.0139], ["N", 0.3371, 0.0039, 0.0145], ["N", 0.1738, 0.1754, 0.0132], ["N", 0.3395, 0.5044, 0.0135], ["N", 0.5061, 0.8363, 0.0134], ["N", 0.5029, 0.3342, 0.0138], ["N", 0.6734, 0.6703, 0.0148], ["N", 0.8377, 0.0016, 0.0129], ["N", 0.6687, 0.1673, 0.0144], ["N", 0.8366, 0.4997, 0.0131], ["N", 0.0061, 0.8375, 0.0146], ["N", 0.0027, 0.3382, 0.0131], ["Ga", 0.1667, 0.6671, 0.0553], ["Ga", 0.3332, 0.0006, 0.0556], ["Ga", 0.1688, 0.1686, 0.0549], ["Ga", 0.3344, 0.5007, 0.0553], ["Ga", 0.5008, 0.8336, 0.0553], ["Ga", 0.4997, 0.3329, 0.0553], ["Ga", 0.6674, 0.6669, 0.0558], ["Ga", 0.8337, 0.9981, 0.0558], ["Ga", 0.6651, 0.1666, 0.0563], ["Ga", 0.8339, 0.4996, 0.0551], ["Ga", 0.0012, 0.8337, 0.0559], ["Ga", 0.0024, 0.3363, 0.0557], ["N", 0.0, 0.5, 0.0693], ["N", 0.1667, 0.8333, 0.0693], ["N", 0.0, 0.0, 0.0693], ["N", 0.1667, 0.3333, 0.0693], ["N", 0.3333, 0.6667, 0.0693], ["N", 0.3333, 0.1667, 0.0693], ["N", 0.5, 0.5, 0.0693], ["N", 0.6667, 0.8333, 0.0693], ["N", 0.5, 0.0, 0.0693], ["N", 0.6667, 0.3333, 0.0693], ["N", 0.8333, 0.6667, 0.0693], ["N", 0.8333, 0.1667, 0.0693], ["Ga", 0.0, 0.5, 0.1113], ["Ga", 0.1667, 0.8333, 0.1113], ["Ga", 0.0, 0.0, 0.1113], ["Ga", 0.1667, 0.3333, 0.1113], ["Ga", 0.3333, 0.6667, 0.1113], ["Ga", 0.3333, 0.1667, 0.1113], ["Ga", 0.5, 0.5, 0.1113], ["Ga", 0.6667, 0.8333, 0.1113], ["Ga", 0.5, 0.0, 0.1113], ["Ga", 0.6667, 0.3333, 0.1113], ["Ga", 0.8333, 0.6667, 0.1113], ["Ga", 0.8333, 0.1667, 0.1113], ["N", 0.1667, 0.6667, 0.125], ["N", 0.3333, 1.0, 0.125], ["N", 0.1667, 0.1667, 0.125], ["N", 0.3333, 0.5, 0.125], ["N", 0.5, 0.8333, 0.125], ["N", 0.5, 0.3333, 0.125], ["N", 0.6667, 0.6667, 0.125], ["N", 0.8333, 1.0, 0.125], ["N", 0.6667, 0.1667, 0.125], ["N", 0.8333, 0.5, 0.125], ["N", 0.0, 0.8333, 0.125], ["N", 1.0, 0.3333, 0.125], ["Ga", 0.1667, 0.6667, 0.1669], ["Ga", 0.3333, 1.0, 0.1669], ["Ga", 0.1667, 0.1667, 0.1669], ["Ga", 0.3333, 0.5, 0.1669], ["Ga", 0.5, 0.8333, 0.1669], ["Ga", 0.5, 0.3333, 0.1669], ["Ga", 0.6667, 0.6667, 0.1669], ["Ga", 0.8333, 1.0, 0.1669], ["Ga", 0.6667, 0.1667, 0.1669], ["Ga", 0.8333, 0.5, 0.1669], ["Ga", 0.0, 0.8333, 0.1669], ["Ga", 1.0, 0.3333, 0.1669], ["N", 0.0, 0.5, 0.1806], ["N", 0.1667, 0.8333, 0.1806], ["N", 0.0, 0.0, 0.1806], ["N", 0.1667, 0.3333, 0.1806], ["N", 0.3333, 0.6667, 0.1806], ["N", 0.3333, 0.1667, 0.1806], ["N", 0.5, 0.5, 0.1806], ["N", 0.6667, 0.8333, 0.1806], ["N", 0.5, 0.0, 0.1806], ["N", 0.6667, 0.3333, 0.1806], ["N", 0.8333, 0.6667, 0.1806], ["N", 0.8333, 0.1667, 0.1806], ["Ga", 0.0, 0.5, 0.2225], ["Ga", 0.1667, 0.8333, 0.2225], ["Ga", 0.0, 0.0, 0.2225], ["Ga", 0.1667, 0.3333, 0.2225], ["Ga", 0.3333, 0.6667, 0.2225], ["Ga", 0.3333, 0.1667, 0.2225], ["Ga", 0.5, 0.5, 0.2225], ["Ga", 0.6667, 0.8333, 0.2225], ["Ga", 0.5, 0.0, 0.2225], ["Ga", 0.6667, 0.3333, 0.2225], ["Ga", 0.8333, 0.6667, 0.2225], ["Ga", 0.8333, 0.1667, 0.2225], ["N", 0.1667, 0.6667, 0.2362], ["N", 0.3333, 1.0, 0.2362], ["N", 0.1667, 0.1667, 0.2362], ["N", 0.3333, 0.5, 0.2362], ["N", 0.5, 0.8333, 0.2362], ["N", 0.5, 0.3333, 0.2362], ["N", 0.6667, 0.6667, 0.2362], ["N", 0.8333, 1.0, 0.2362], ["N", 0.6667, 0.1667, 0.2362], ["N", 0.8333, 0.5, 0.2362], ["N", 0.0, 0.8333, 0.2362], ["N", 1.0, 0.3333, 0.2362], ["H", 0.3333, 1.0, 0.2581], ["H", 0.1667, 0.1667, 0.2581], ["H", 0.3333, 0.5, 0.2581], ["H", 0.5, 0.8333, 0.2581], ["H", 0.6667, 0.6667, 0.2581], ["H", 0.6667, 0.1667, 0.2581], ["H", 0.8333, 0.5, 0.2581], ["H", 0.0, 0.8333, 0.2581], ["H", 1.0, 0.3333, 0.2581], ["O", 0.1335, 0.817, 0.6393], ["O", 0.9958, 0.8311, 0.6835], ["O", 0.0942, 0.5904, 0.8588], ["O", 0.117, 0.1924, 0.7984], ["O", 0.7335, 0.7039, 0.7575], ["Ti", 0.2955, 0.3488, 0.787], ["O", 0.6574, 0.9568, 0.8732], ["Ti", 0.5732, 0.4745, 0.8223], ["O", 0.3009, 0.0425, 0.688], ["O", 0.3312, 0.686, 0.9611], ["O", 0.4565, 0.9326, 0.6887], ["O", 0.9799, 0.1692, 0.7339], ["Ti", 0.1743, 0.0172, 0.9401], ["Ti", 0.2022, 0.5355, 0.9395], ["O", 0.0978, 0.8256, 0.8618], ["O", 0.8237, 0.9562, 0.6893], ["O", 0.6803, 0.1341, 0.7839], ["Ti", 0.2973, 0.7392, 0.7603], ["O", 0.8209, 0.9573, 0.7771], ["O", 0.811, 0.2102, 0.6382], ["O", 0.5457, 0.5187, 0.9625], ["O", 0.1707, 0.6875, 0.917], ["Ti", 0.6371, 0.4895, 0.6659], ["O", 0.4497, 0.9035, 0.7521], ["O", 0.711, 0.6472, 0.8299], ["O", 0.7568, 0.4402, 0.8629], ["O", 0.8925, 0.9041, 0.8737], ["O", 0.5734, 0.1238, 0.8532], ["O", 0.1686, 0.3879, 0.9614], ["O", 0.9959, 0.9156, 0.8091], ["Ti", 0.5352, 0.0344, 0.722], ["Ti", 0.8224, 0.104, 0.7609], ["Ti", 0.3788, 0.6243, 0.8144], ["O", 0.9145, 0.3984, 0.8206], ["La", 0.055, 0.442, 0.7323], ["O", 0.5889, 0.4364, 0.7458], ["O", 0.4977, 0.7272, 0.6908], ["La", 0.9306, 0.6313, 0.8322], ["O", 0.1825, 0.8483, 0.9609], ["O", 0.1754, 0.096, 0.8541], ["Ti", 0.9894, 0.6655, 0.9346], ["O", 0.4749, 0.1487, 0.7381], ["Ti", 0.7774, 0.2939, 0.6676], ["O", 0.3582, 0.0025, 0.9151], ["Ti", 0.9948, 0.6658, 0.6592], ["O", 0.3682, 0.2823, 0.8139], ["Ti", 0.0615, 0.9531, 0.8825], ["O", 0.3385, 0.673, 0.6415], ["O", 0.6968, 0.6596, 0.6851], ["Ti", 0.0324, 0.7549, 0.7193], ["Ti", 0.1794, 0.0721, 0.8156], ["O", 0.8088, 0.4757, 0.671], ["Ti", 0.7698, 0.5478, 0.7599], ["O", 0.0771, 0.3152, 0.8548], ["Ti", 0.1506, 0.0162, 0.6661], ["O", 0.6517, 0.2949, 0.9616], ["O", 0.6505, 0.63, 0.907], ["Ti", 0.4951, 0.8202, 0.6623], ["O", 0.2941, 0.7298, 0.7995], ["O", 0.518, 0.4472, 0.8622], ["O", 0.0462, 0.0176, 0.9626], ["O", 0.047, 0.8469, 0.917], ["La", 0.5286, 0.6123, 0.7284], ["O", 0.1119, 0.1384, 0.6839], ["O", 0.9415, 0.2838, 0.7762], ["O", 0.0839, 0.6567, 0.6905], ["Ti", 0.9123, 0.8423, 0.772], ["Ti", 0.1807, 0.5082, 0.659], ["O", 0.5328, 0.323, 0.911], ["La", 0.7845, 0.9112, 0.8313], ["O", 0.0238, 0.534, 0.9581], ["O", 0.3074, 0.1169, 0.6392], ["O", 0.3233, 0.6004, 0.7491], ["O", 0.4988, 0.3818, 0.6932], ["O", 0.6022, 0.2843, 0.642], ["Ti", 0.9541, 0.1379, 0.6966], ["O", 0.3707, 0.8481, 0.8618], ["O", 0.8509, 0.5583, 0.9123], ["Ti", 0.6565, 0.4693, 0.8905], ["O", 0.13, 0.693, 0.7445], ["Ti", 0.4556, 0.0991, 0.6628], ["O", 0.6848, 0.8111, 0.9603], ["O", 0.0302, 0.5265, 0.64], ["O", 0.3212, 0.3212, 0.7485], ["O", 0.6399, 0.1506, 0.9099], ["Ti", 0.3538, 0.8628, 0.9385], ["La", 0.8158, 0.2624, 0.8666], ["Ti", 0.5275, 0.0016, 0.8841], ["O", 0.3453, 0.152, 0.9592], ["O", 0.4612, 0.8363, 0.9133], ["O", 0.6149, 0.1851, 0.6888], ["O", 0.6609, 0.8338, 0.6419], ["La", 0.4672, 0.9759, 0.813], ["O", 0.4834, 0.9832, 0.6381], ["La", 0.2713, 0.3228, 0.8774], ["O", 0.4907, 0.0007, 0.9615], ["Ti", 0.6884, 0.663, 0.9458], ["O", 0.8543, 0.6762, 0.962], ["O", 0.5331, 0.5009, 0.6386], ["Ti", 0.816, 0.8251, 0.6647], ["Ti", 0.7914, 0.3214, 0.7896], ["O", 0.9763, 0.9654, 0.6402], ["O", 0.5387, 0.7908, 0.8221], ["O", 0.4715, 0.5307, 0.7965], ["Ti", 0.0309, 0.2963, 0.8175], ["O", 0.2803, 0.0014, 0.8031], ["O", 0.0326, 0.8953, 0.7432], ["Ti", 0.1924, 0.7426, 0.8769], ["O", 0.832, 0.6748, 0.6399], ["O", 0.8346, 0.4168, 0.7557], ["La", 0.5099, 0.7045, 0.8821], ["O", 0.3502, 0.5542, 0.8492], ["O", 0.8664, 0.6164, 0.7246], ["Ti", 0.4469, 0.288, 0.7279], ["O", 0.2878, 0.5121, 0.9089], ["O", 0.2026, 0.4759, 0.6944], ["O", 0.6901, 0.425, 0.7999], ["O", 0.7084, 0.0642, 0.7291], ["O", 0.2062, 0.4475, 0.7992], ["O", 0.1683, 0.3671, 0.6391], ["O", 0.8571, 0.1433, 0.8279], ["Ti", 0.5292, 0.1838, 0.9354], ["O", 0.9162, 0.6774, 0.7835], ["O", 0.9165, 0.289, 0.6907], ["O", 0.1614, 0.1121, 0.9086]]}, "definitions": "The barrier for holes is the channel's valence edge less the insulator's, and that for electrons is the insulator's conduction edge less the channel's. By our own rule, the glass's valence edge passes over one filled level for every 20 anions, which in oxides usually puts it 0.2 to 0.7 eV under the highest, and with nitrogen can put it further. Its conduction edge passes over up to as many empty levels that are spread over fewer than ten atoms.", "run_times": ["r²SCAN and HSE06 on the channel's crystal (4 atoms): 11 s on 16 vCPUs (Intel Xeon).", "melt, quench and vibrations of the glass with PET-MAD, 6 runs (116 atoms): 938 to 2,749 s each on 4 vCPUs (AMD EPYC, Intel Xeon).", "r²SCAN relaxation of the glass in the DFT code, 6 runs (116 atoms): 180 to 1,814 s each on 16 vCPUs (AMD EPYC, Intel Xeon).", "levels of the glass in the DFT code, once with HSE06 and twice with dielectric-dependent PBE0, 6 runs (116 atoms): 400 to 1,444 s each on 16 vCPUs (AMD EPYC, Intel Xeon).", "melt and quench of the insulator on the channel with PET-MAD, 10 runs (293 atoms): 932 to 1,775 s each on 16 vCPUs (AMD EPYC).", "r²SCAN relaxation of the stack in the DFT code, 10 runs (383 atoms): 616 to 1,020 s each on 16 vCPUs (AMD EPYC, Intel Xeon)."]}